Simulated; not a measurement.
{"material": "amorphous Ge₄₁S₂₂Te₁₉Se₁₈", "family": "selector and phase-change alloys", "design": {"base": "Ge", "second": "Te", "second_percent": 19, "third": "S", "third_percent": 22, "fourth": "Se", "fourth_percent": 18}, "nominal_atomic_percent": {"Ge": 41.0, "S": 22.0, "Se": 18.0, "Te": 19.0}, "method": "A learned potential (a NEP) cooled 6 melts of about 100 atoms (starting temperature 1200 K) at 0.7 K/ps, under 0.3 GPa, and another, PET-MAD, annealed them. r²SCAN+rVV10 then relaxed each glass's atoms and volume at 0 K. The melts were cooled under a load, which was chosen to bring six trial glasses near their measured densities. So fast a quench leaves more disorder than a real glass has, and the composition may really crystallise or unmix. VASP then calculated the cells in r²SCAN+rVV10 at one k-point, without spin. A cell counts as relaxed if no force is over 0.15 eV/Å. A learned potential proposes how the ions follow a strain or a field, and directions in which it slides are pinned. That can leave one cell's modulus a fifth too high. The moduli are Voigt's averages, an upper bound. Neighbours are counted within 0.4 Å of the sum of their covalent radii but not across four-membered rings, and their means are over the atoms. The mean bond length averages each kind of bond's median. The formation energy is from the elements' crystals and molecules, whose runs had their own cutoff and k-meshes, with no correction. The electrons' responses are plain r²SCAN's. The spectrum is of independent electrons on a finer mesh, with the empty bands raised by HSE06's shift. Tauc's line is fitted where α is 100,000 to 400,000 per cm. The index is at 1550 nm, from that spectrum alone. The index leaves out the defects' absorption, below the Tauc gap or under 0.25 eV in r²SCAN. A nearly gapless cell's index can be a fifth from the others'.", "check_against_measurements": {"summary": "Against measurements on chalcogenide films and glasses, this method's mean error, and its root-mean-square error in a change, were: density 3% low and 4% (32 cases, and 1 with no value); Young's modulus 14% low and 20% (32 cases); index 7% high and 11% (18 cases); dielectric constant κ 4% high and 24% (8 cases, and 2 with no value); Tauc gap 22% low and 29% (27 cases). Over amorphous materials of all sorts, they were 1% high and 2% for 50 bond lengths, and 1% high and 13% for 53 coordination numbers. Between like materials the Tauc gap did no better than predicting no change. There were too few cases to judge dielectric constant κ. No formation energy or thermal conductivity was compared.", "properties": {"density": {"bar": "met", "least_change_taken_as_resolved": "10%"}, "Young's modulus": {"bar": "missed, with an error in a change of 20%, against a bar of 13% and 44% for predicting no change", "least_change_taken_as_resolved": "22%"}, "refractive index": {"bar": "missed, with an error in a change of 11%, against a bar of 3.5% and 22% for predicting no change", "least_change_taken_as_resolved": "13%"}, "mean bond length": {"bar": "missed, with an error in a change of 2.7% among films, against a bar of 2% and 22% for predicting no change", "least_change_taken_as_resolved": "4%"}, "mean coordination number": {"bar": "missed, with an error in a change of 13% (15% among films), against a bar of 10% and 69% for predicting no change", "least_change_taken_as_resolved": "17%"}}, "failed": {"Tauc gap, between like materials": "an error in a change of 29%, against a bar of 9% and 24% for predicting no change"}}, "remarks": ["Tauc's line is fitted to the cells' mean r²SCAN spectrum of independent electrons, raised by that much, where α is 100,000 to 400,000 cm⁻¹."], "density_g_per_cm3": {"mean": 4.385, "standard_error": 0.019, "cells": 6}, "youngs_modulus_gpa": {"mean": 24.491, "standard_error": 1.611, "cells": 6}, "refractive_index": {"mean": 3.312, "standard_error": 0.14, "cells": 4}, "static_dielectric_constant": {"mean": 15.373, "standard_error": 0.34, "cells": 3}, "tauc_gap_ev": {"mean": 0.793, "standard_error": 0.108, "cells": 4}, "mean_coordination": {"mean": 2.813, "standard_error": 0.02, "cells": 6}, "mean_bond_length_angstrom": {"mean": 2.448, "standard_error": 0.007, "cells": 6}, "formation_energy_ev_per_atom": {"mean": -0.123, "standard_error": 0.004, "cells": 6}, "reuss_lower_bound_on_youngs_modulus_gpa": 22.964, "neighbours": {"Ge": {"Ge": {"number": 0.496, "median_distance_angstrom": 2.524}, "S": {"number": 1.159, "median_distance_angstrom": 2.264}, "Se": {"number": 0.967, "median_distance_angstrom": 2.407}, "Te": {"number": 1.02, "median_distance_angstrom": 2.664}}, "S": {"Ge": {"number": 2.159, "median_distance_angstrom": 2.264}}, "Se": {"Ge": {"number": 2.204, "median_distance_angstrom": 2.407}}, "Te": {"Ge": {"number": 2.202, "median_distance_angstrom": 2.664}, "Te": {"number": 0.14, "median_distance_angstrom": 2.823}}}, "spectrum": {"note": "Near and below the gap it includes the defect states that so fast a quench leaves.", "photon_energy_ev": [0.3, 0.8, 1.3, 1.8, 2.3, 2.8, 3.3, 3.8], "epsilon_2": [0.0, 0.807, 2.33, 4.765, 6.095, 7.097, 8.395, 9.268]}, "notes_on_the_results": {"remarks": ["Cell 2 gave no response to a field. Its ε∞ was very uneven or far too large, as a level in the gap can make it, and is left out.", "HSE06's highest filled and lowest empty levels at Γ, which may be a defect's, lie 1.12, 0.52, 1.14, 0.77 eV apart in the cells. It puts the six levels on each side of the gap 0.39 eV further apart, on average, than r²SCAN does.", "The cells' own indices are 3.142, 3.695, 3.099, 3.288, and those cells' mean density is 4.401 g/cm³.", "These cells' mean spectrum absorbs at the index's wavelength (α is about 10,000 cm⁻¹), so that figure is the real part."]}, "run_times": ["melt and quench on a learned NEP in LAMMPS, and an anneal on PET-MAD-S 1.6, 6 runs (100 atoms): 978 to 1,105 s each on 4 vCPUs (AMD EPYC).", "r²SCAN+rVV10 relaxation in VASP, 6 runs (100 atoms): 459 to 1,159 s each on 16 vCPUs (AMD EPYC).", "r²SCAN response to a field in VASP, 4 runs (100 atoms): 1,639 to 3,666 s each on 16 vCPUs (AMD EPYC, Intel Xeon).", "r²SCAN+rVV10 force constants in VASP, 4 runs (100 atoms): 512 to 588 s each on 16 vCPUs (Intel Xeon).", "r²SCAN+rVV10 elastic constants in VASP, 6 runs (100 atoms): 973 to 1,405 s each on 16 vCPUs (AMD EPYC).", "HSE06 levels in VASP, 4 runs (100 atoms): 143 to 202 s each on 16 vCPUs (AMD EPYC, Intel Xeon).", "r²SCAN optical spectrum in VASP, 4 runs (100 atoms): 581 to 1,052 s each on 16 vCPUs (AMD EPYC)."]}